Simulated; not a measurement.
{"what": "the O 1s, Si 2p and Hf 4f XPS lines at a defect", "defect": "a vacancy of O", "passivant": "2 H", "place": "0.3 Å into the amorphous HfO₂ from interface 1, the upper (001) face of Si under HfO₂", "stack": "HfO₂ on Si(001)", "model": "The clean cell has 237 atoms and is 10.9 × 10.9 Å in the plane. It repeats 17 Å of Si and 14 Å of amorphous HfO₂, with no vacuum. The cell is a periodic stack of 17 Å of Si(001), at its own r²SCAN lattice in the plane, and 14 Å of amorphous HfO₂, of about 10.0 g/cm³. The channel's two faces have 24 Si–O and 4 Si–H bonds, and 2 Si–Si between their own atoms. The film has just enough oxygen to close every shell. The learned potentials NEP89 and PET-MAD melted the film and cooled it over about 160 ps, with restraints that kept the faces' chosen bonds, the layers and a small dipole, and kept it from crystallising. It was chosen from several such quenches for a clean gap and a weak field in the channel, in r²SCAN. r²SCAN made and undid 24 defects in it, to let it settle, and relaxed its atoms and its period. A real interface has many local structures, and this is only one model.", "method": "XPS binding energies by ΔSCF in VASP 6.6.1, with plane waves to 420 eV and PAW potentials, in the screened hybrid HSE06, the meta-GGA r²SCAN and the GGA PBEsol, each self-consistent. A binding energy is the total energy with one core electron taken from one atom, less the ground state's, with the atoms held. The valence electrons relax about the hole. The hole is spherical and has no spin, and the other core electrons are frozen, so there are no multiplets, spin–orbit splittings, satellites or widths. The structures were relaxed beforehand in our DFT code's HSE06. The runs have the one k-point (¼, ¼, ¼). The electron leaves the cell, and the hole's periodic images are removed by this study's own solution of Komsa and Pasquarello's model, with the layers' calculated optical permittivities. That leaves a lone hole at its nearest interface, with the thick layer on each side going on for ever, and with any layer of under 8.5 Å between them as it is. No layer has free carriers. The defect has the lowest form that a search found near its site, from starts that were built by rule or proposed by learned potentials. It's named as it was built, and its bonds show what it became. Only a few of the added and near atoms have a hole. Most near ones were picked for a bond to an added atom or for the largest change of their potential in our DFT code, so they aren't typical. Each charge has the spin that a search for lower electronic states found in our DFT code, and keeps it with the hole. Of the charges that stayed at the defect, those given are up to three that HSE06 has lowest as the Fermi level crosses the gap of Si, with the one at its top, and the neutral one of a bare O vacancy. None under −4 was tried, and those over +4 only for some impurities and added protons. The defect's own images are removed by that model too, with static permittivities, and its cell is lined up with the clean stack at the far atoms. The PAW files are H, Hf_sv_GW, O and Si_GW. VASP's warning from BRMIX comes once, as a charged cell's run starts from neutral atoms' densities, and is harmless there. Where mixing didn't settle, a run went on by direct minimisation, and any error from FEXCP is that first try's.", "known_errors": "Against measurements, this study's HSE06 values (r²SCAN's at metals) were off on average by 0.32 eV (28.4%) in 55 shifts of atoms at interfaces or defects (with the right sign in 50 of the 51 of 0.3 eV or more), 0.33 eV (12.1%) in 16 shifts between layers (with the right sign in 16 of the 16 of 0.3 eV or more) and 0.42 eV (42% of a typical shift of 1 eV) in 38 lines counted from another element's or from a metal's Fermi level. Our marks are 25% with nine right signs in ten for each of the first two groups, and 0.5 eV for the third. By those, the first misses. Without GeO₂'s values, whose miss led us to change Ge's PAW file, the first group was 0.29 eV (26.6%) off, and the first misses. 49 more measured values have no calculated one. A measured peak's assignment to a bonding is itself often inferred, and some were measured on another shell, as Ga's and Ge's 3d. Of the shifts in the first two groups, O's 12 were 0.50 eV (32.1%) off; Si's 36 were 0.20 eV (10.8%) off. As a test of the frozen core, HSE06's shifts between gas molecules were set against all-electron ΔSCF in PySCF: O 1s was, on average over 15 shifts, 0.02 eV (1%) off; Si 2p was, on average over 5 shifts, 0.26 eV (12%) too large; Hf 4f was, on average over 3 shifts, 0.29 eV (21%) too large. In r²SCAN, a cell of twice the area moved six shifts in three clean stacks by up to 0.04 eV (4% of a shift of 1 eV), and a 4 × 4 mesh of k-points by up to 0.01. A shift between two layers includes this model's interface dipole. Its error can only be judged from the band offsets, which have the functional's own error too. In our DFT code's HSE06 its barrier for holes from Si into amorphous HfO₂, as a mean over its interfaces, is 0.20 eV (8%) under the median of 6 laboratories' measurements, which span 0.6 eV. Over this study's defects the size checks average 0.02, 0.03 and 0.07 eV at charges 0, ±1 and ±2 (about 9, 3 and 6% of the initial-state changes), though far-reaching forms have none. At ±3 and ±4, where few have one, the correction for the defect's images averages 0.4 eV (25%). No higher charge has one, so those are the least sure. ", "notes": ["With the defect in charge +2, the passivant has left the vacancy's neighbours, and bonds only to O177 and O144.", "A hole and its periodic images can pull an empty level under the filled ones, and the lowest state then has electrons in that level, which sudden photoemission need not put there. Where that happened or was likely, or the run didn't settle, the value is instead that of the state which direct minimisation reaches from the ground state's orbitals, with no empty bands, of which VASP warns. That is so in r²SCAN and PBEsol for Hf215 in the clean stack and Hf235 in the clean stack.", "No value is given where a run didn't converge or gave no result. That is so in HSE06 for Hf138 in charge +2.", "No value is given where the hole pulls an empty level under the filled ones, and draws electrons into it, which sudden photoemission need not do. That is so in r²SCAN and PBEsol for Hf138 in charge +2."], "conventions": "A shift is positive where the binding energy is higher, and counts from a layer's mean line in the clean stack: O 1s and Hf 4f from that of the amorphous HfO₂ and Si 2p from that of the Si. A mean line is that of the layer's regular inner atoms, with their mean initial state and the mean screening of up to three of them. A shift's initial-state part is that of the core's Kohn–Sham level in the ground state, and its final-state part is the rest, which comes from how the hole is screened. Each binding energy is calculated as a difference from the same line in a gas, and put on an absolute scale by the measured O 1s at 539.9 eV in H₂O (as given in Huang, J. Chem. Theory Comput., 20, 7990, 2024) and Si 2p at 107.3 eV in SiH₄ (as given in Ozaki, arXiv:1607.05544, 2016). A shift uses no measured value. The valence edge of Si is its bulk's, at the layer's middle in the clean stack, in each functional's own bands, and a crystal's includes spin–orbit coupling. Its distance from this cell's last filled level is our DFT code's, with r²SCAN's for PBEsol. A measurement from the Fermi level is higher by that level's height over the edge. An IAO charge is an atom's charge in our DFT code's intrinsic atomic orbitals, in HSE06, without the hole. Atoms keep their numbers in the clean stack. A depth counts from the plane that divides two layers, which an interface's own atoms can lie on either side of. Interface 1 is the upper (001) face of Si under HfO₂. Interface 2 is the lower (001) face of Si under HfO₂. Added atoms follow the last. A change is an atom's binding energy with the defect, less its own in the clean stack. Places in Å count from the defect's centre, with z across the layers.", "mean_lines_of_the_clean_stack": [{"line": "Si 2p", "layer": "Si", "inner_atoms": 72, "of_which_a_hole_counts_in_the_mean": 1, "shift_eV": "the zero", "Si 2p binding energy from the valence edge of Si, eV": {"HSE06": 99.17, "r²SCAN": 99.31, "PBEsol": 99.63}, "standard_deviation_of_their_initial_state_shifts_in_PBEsol_eV": 0.08, "slope_of_the_layer's_initial_state_shifts_along_z_in_PBEsol_eV_per_nm": 0.1, "part of the line that is screening by the other layers, in the continuum model, eV": 0.02}, {"line": "Hf 4f", "layer": "amorphous HfO₂", "inner_atoms": 27, "of_which_a_hole_counts_in_the_mean": 3, "shift_eV": "the zero", "Hf 4f binding energy from the valence edge of Si, less that of gaseous HfF₄ from the vacuum, eV": {"HSE06": -9.03, "r²SCAN": -8.69, "PBEsol": -8.5}, "standard_deviation_of_their_initial_state_shifts_in_PBEsol_eV": 0.25, "slope_of_the_layer's_initial_state_shifts_along_z_in_PBEsol_eV_per_nm": 0.28, "part of the line that is screening by the other layers, in the continuum model, eV": -0.06}, {"line": "O 1s", "layer": "amorphous HfO₂", "inner_atoms": 57, "of_which_a_hole_counts_in_the_mean": 3, "shift_eV": "the zero", "O 1s binding energy from the valence edge of Si, eV": {"HSE06": 529.99, "r²SCAN": 530.26, "PBEsol": 530.58}, "standard_deviation_of_their_initial_state_shifts_in_PBEsol_eV": 0.27, "slope_of_the_layer's_initial_state_shifts_along_z_in_PBEsol_eV_per_nm": 0.28, "part of the line that is screening by the other layers, in the continuum model, eV": -0.06}], "the_same_atoms_in_the_clean_stack": [{"atom": "O177", "place": "2.8 Å into the amorphous HfO₂ from interface 1", "bonds_angstrom": {"Hf138": 2.043, "Hf163": 2.161, "Hf166": 2.254}, "bond_angles_degrees": [100, 108, 137], "iao_charge": -0.79, "O 1s shift, eV": {"HSE06": -0.62, "r²SCAN": -0.6, "PBEsol": -0.59}, "parts_of_PBEsol's_shift_eV": {"initial_state": -0.41, "final_state": -0.18}}, {"atom": "Si103", "place": "0.1 Å into the Si from interface 1", "bonds_angstrom": {"O114": 1.638, "O105": 1.687, "Si93": 2.398, "Si92": 2.439}, "iao_charge": 1.05, "Si 2p shift, eV": {"HSE06": 1.82, "r²SCAN": 1.83, "PBEsol": 1.62}, "parts_of_PBEsol's_shift_eV": {"initial_state": 1.1, "final_state": 0.52}}, {"atom": "Hf138", "place": "3.0 Å into the amorphous HfO₂ from interface 1", "bonds_angstrom": {"O144": 2.034, "O177": 2.043, "O200": 2.047, "O226": 2.16, "O214": 2.242, "O189": 2.354, "O109": 2.679, "O105": 2.811}, "iao_charge": 1.54, "Hf 4f shift, eV": {"HSE06": 0.01, "r²SCAN": -0.01, "PBEsol": -0.04}, "parts_of_PBEsol's_shift_eV": {"initial_state": 0.07, "final_state": -0.11}}, {"atom": "Si98", "place": "0.4 Å into the Si from interface 1", "bonds_angstrom": {"O109": 1.632, "O105": 1.676, "Si90": 2.369, "Si89": 2.392}, "iao_charge": 1.03, "Si 2p shift, eV": {"HSE06": 1.84, "r²SCAN": 1.87, "PBEsol": 1.65}, "parts_of_PBEsol's_shift_eV": {"initial_state": 1.1, "final_state": 0.55}}], "with_the_defect": [{"charge": "+2", "net_spin_moment_mu_B": 0, "Fermi levels at which our DFT code's HSE06 has it lowest of the charges that stayed at the defect, in eV over the valence edge of Si where that layer comes nearest, in a gap of 1.13 eV": [0.0, 0.7], "place": "1.4 Å into the amorphous HfO₂ from interface 1", "new_bonds_angstrom": {"O144–H239": 0.97, "Hf146–O203": 2.73, "O177–H238": 0.96}, "broken_bonds_angstrom": {"O144–Hf171": 3.01, "Hf166–O177": 3.19}, "atoms_with_a_hole": [{"atom": "O177", "which": "bonded to the added H", "place": "2.3 Å into the amorphous HfO₂ from interface 1", "bonds_angstrom": {"H238": 0.964, "Hf138": 2.11, "Hf163": 2.188}, "bond_angles_degrees": [109, 125, 126], "iao_charge": -0.75, "O 1s shift, eV": {"HSE06": 2.04, "r²SCAN": 2.03, "PBEsol": 1.79}, "parts_of_PBEsol's_shift_eV": {"initial_state": 1.3, "final_state": 0.49}, "change_eV": {"HSE06": 2.67, "r²SCAN": 2.63, "PBEsol": 2.38}, "parts_of_PBEsol's_change_eV": {"initial_state": 1.71, "final_state": 0.67}}, {"atom": "Si103", "which": "2.2 Å from the defect's centre", "place": "0.2 Å into the Si from interface 1", "bonds_angstrom": {"O114": 1.677, "Si92": 2.41, "Si93": 2.412}, "bond_angles_degrees": [102, 114, 118], "iao_charge": 0.56, "Si 2p shift, eV": {"HSE06": 1.33, "r²SCAN": 1.28, "PBEsol": 1.12}, "parts_of_PBEsol's_shift_eV": {"initial_state": 0.98, "final_state": 0.14}, "change_eV": {"HSE06": -0.48, "r²SCAN": -0.55, "PBEsol": -0.5}, "parts_of_PBEsol's_change_eV": {"initial_state": -0.13, "final_state": -0.37}}, {"atom": "Hf138", "which": "1.8 Å from the defect's centre", "place": "3.0 Å into the amorphous HfO₂ from interface 1", "bonds_angstrom": {"O200": 2.064, "O177": 2.11, "O144": 2.137, "O226": 2.15, "O214": 2.184, "O189": 2.203, "O109": 2.302}, "iao_charge": 1.57}, {"atom": "Si98", "which": "2.1 Å from the defect's centre", "place": "0.3 Å into the Si from interface 1", "bonds_angstrom": {"O109": 1.716, "Si90": 2.398, "Si89": 2.418}, "bond_angles_degrees": [104, 107, 114], "iao_charge": 0.43, "Si 2p shift, eV": {"HSE06": 1.35, "r²SCAN": 1.31, "PBEsol": 1.15}, "parts_of_PBEsol's_shift_eV": {"initial_state": 1.06, "final_state": 0.09}, "change_eV": {"HSE06": -0.49, "r²SCAN": -0.56, "PBEsol": -0.49}, "parts_of_PBEsol's_change_eV": {"initial_state": -0.04, "final_state": -0.45}}], "near_atoms_angstrom": {"Hf138": [-0.17, -0.73, 1.63], "O109": [-1.47, -1.29, -0.19], "Si98": [-0.97, -0.65, -1.7], "O177": [1.81, -0.56, 0.92], "O144": [-1.38, 1.01, 1.32], "Si103": [0.85, 1.3, -1.56], "O114": [1.44, 1.98, -0.14], "H239": [-2.16, 1.03, 0.74], "H238": [2.24, -1.19, 0.33], "O226": [0.45, -2.78, 1.48], "Hf163": [2.71, 1.23, 1.79], "Hf182": [-0.79, 2.82, 2.51], "O107": [2.54, -2.66, -1.26], "O110": [-3.98, 1.59, -0.25], "Si102": [3.58, -1.51, -1.92], "H113": [4.29, -0.96, -0.72], "Hf166": [2.3, -3.39, 2.3], "O149": [-3.54, 1.34, 2.88], "O199": [4.33, -0.04, 2.01], "O139": [4.01, -2.93, 1.26], "Hf146": [-4.91, 1.07, 1.44]}, "PBEsol's initial-state changes of the near atoms' lines, with no hole, eV": {"Hf138 4f": 0.77, "O109 1s": 0.6, "Si98 2p": -0.04, "O177 1s": 1.71, "O144 1s": 1.65, "Si103 2p": -0.13, "O114 1s": 0.16, "O226 1s": 0.54, "Hf163 4f": 0.46, "Hf182 4f": 0.46, "O107 1s": 0.29, "O110 1s": 0.51, "Si102 2p": 0.11, "Hf166 4f": 0.13, "O149 1s": 0.51, "O199 1s": 0.49, "O139 1s": 0.43, "Hf146 4f": 0.44}}, {"charge": "0", "net_spin_moment_mu_B": 0, "Fermi levels at which our DFT code's HSE06 has it lowest of the charges that stayed at the defect, in eV over the valence edge of Si where that layer comes nearest, in a gap of 1.13 eV": [0.7], "place": "at interface 1", "new_bonds_angstrom": {"Si98–H239": 1.51, "Si103–H238": 1.51}, "atoms_with_a_hole": [{"atom": "O177", "which": "4.0 Å from the defect's centre", "place": "2.8 Å into the amorphous HfO₂ from interface 1", "bonds_angstrom": {"Hf138": 2.046, "Hf163": 2.169, "Hf166": 2.278}, "bond_angles_degrees": [99, 109, 136], "iao_charge": -0.8, "O 1s shift, eV": {"HSE06": -0.63, "r²SCAN": -0.61, "PBEsol": -0.6}, "parts_of_PBEsol's_shift_eV": {"initial_state": -0.4, "final_state": -0.2}, "change_eV": {"HSE06": -0.01, "r²SCAN": -0.01, "PBEsol": -0.01}, "parts_of_PBEsol's_change_eV": {"initial_state": 0.02, "final_state": -0.03}}, {"atom": "Si103", "which": "bonded to the added H", "place": "0.1 Å into the Si from interface 1", "bonds_angstrom": {"H238": 1.511, "O114": 1.652, "Si93": 2.391, "Si92": 2.425}, "iao_charge": 0.7, "Si 2p shift, eV": {"HSE06": 1.22, "r²SCAN": 1.23, "PBEsol": 1.04}, "parts_of_PBEsol's_shift_eV": {"initial_state": 0.66, "final_state": 0.38}, "change_eV": {"HSE06": -0.6, "r²SCAN": -0.61, "PBEsol": -0.58}, "parts_of_PBEsol's_change_eV": {"initial_state": -0.44, "final_state": -0.14}}, {"atom": "Hf138", "which": "3.1 Å from the defect's centre", "place": "3.0 Å into the amorphous HfO₂ from interface 1", "bonds_angstrom": {"O144": 2.04, "O177": 2.046, "O200": 2.047, "O226": 2.163, "O214": 2.26, "O189": 2.338, "O109": 2.36}, "iao_charge": 1.53, "Hf 4f shift, eV": {"HSE06": -0.11, "r²SCAN": -0.12, "PBEsol": -0.14}, "parts_of_PBEsol's_shift_eV": {"initial_state": -0.03, "final_state": -0.11}, "change_eV": {"HSE06": -0.12, "r²SCAN": -0.11, "PBEsol": -0.11}, "parts_of_PBEsol's_change_eV": {"initial_state": -0.11, "final_state": 0.0}}, {"atom": "Si98", "which": "bonded to the added H", "place": "0.5 Å into the Si from interface 1", "bonds_angstrom": {"H239": 1.51, "O109": 1.666, "Si90": 2.343, "Si89": 2.372}, "iao_charge": 0.63, "Si 2p shift, eV": {"HSE06": 1.24, "r²SCAN": 1.24, "PBEsol": 1.06}, "parts_of_PBEsol's_shift_eV": {"initial_state": 0.67, "final_state": 0.39}, "change_eV": {"HSE06": -0.61, "r²SCAN": -0.63, "PBEsol": -0.59}, "parts_of_PBEsol's_change_eV": {"initial_state": -0.43, "final_state": -0.16}}], "near_atoms_angstrom": {"Si98": [-0.78, -0.79, -0.47], "H238": [1.01, 1.03, 0.21], "O109": [-0.58, -0.69, 1.18], "H239": [-1.89, -1.81, -0.51], "Si89": [-1.88, 0.86, -1.77], "Si90": [0.81, -1.98, -1.73], "Si103": [2.06, 2.05, -0.15], "Hf138": [0.78, -0.07, 3.0], "Hf141": [-2.11, -1.81, 2.17], "O144": [-0.65, 1.35, 3.28], "O114": [2.63, 2.56, 1.31], "Si93": [3.44, 0.81, -1.65], "Si92": [0.79, 3.5, -1.63], "O177": [2.81, -0.21, 2.79], "Si82": [-0.61, -3.3, -3.09], "O108": [-3.49, -2.84, 0.81], "Si81": [-3.31, -0.5, -3.12], "O164": [-1.44, -3.78, 2.26], "Si97": [-3.72, -3.52, -0.67], "Si91": [-2.04, -4.71, -1.82], "Si94": [-4.8, -1.91, -1.95]}, "PBEsol's initial-state changes of the near atoms' lines, with no hole, eV": {"Si98 2p": -0.43, "O109 1s": 0.17, "Si89 2p": 0.04, "Si90 2p": 0.06, "Si103 2p": -0.44, "Hf138 4f": -0.11, "Hf141 4f": 0.28, "O144 1s": -0.02, "O114 1s": 0.03, "Si93 2p": 0.06, "Si92 2p": 0.06, "O177 1s": 0.02, "Si82 2p": -0.06, "O108 1s": -0.08, "Si81 2p": -0.07, "O164 1s": 0.03, "Si97 2p": 0.01, "Si91 2p": 0.01, "Si94 2p": 0.01}}], "agreement_of_the_functionals_on_the_changes": {"margin": 0.1, "all methods": {"on_each_atom's_sign": {"agree": 6, "disagree": 0, "too_close_to_tell": 1}, "on_each_pair's_order": {"agree": 14, "disagree": 0, "too_close_to_tell": 7}}, "r²SCAN against HSE06": {"on_each_atom's_sign": {"agree": 6, "disagree": 0, "too_close_to_tell": 1}, "on_each_pair's_order": {"agree": 14, "disagree": 0, "too_close_to_tell": 7}, "mean_difference": -0.0286, "mean_absolute_difference_as_percent_of_the_mean_size": 4.4, "mean_absolute_difference_in_changes_between_atoms_as_percent_of_their_mean_size": 3.6}, "PBEsol against HSE06": {"on_each_atom's_sign": {"agree": 6, "disagree": 0, "too_close_to_tell": 1}, "on_each_pair's_order": {"agree": 14, "disagree": 0, "too_close_to_tell": 7}, "mean_difference": -0.0371, "mean_absolute_difference_as_percent_of_the_mean_size": 7.2, "mean_absolute_difference_in_changes_between_atoms_as_percent_of_their_mean_size": 9.0}}, "median minutes for one hole on 32 CPUs, with each functional starting from the last one's orbitals": {"PBEsol": 7.2, "r²SCAN": 7.0, "HSE06": 34.7}, "run_times": ["single points of the ground state in VASP, in PBEsol, then r²SCAN, then HSE06, 3 runs (237 to 238 atoms): 3,204 to 3,364 s each on 32 vCPUs (AMD EPYC).", "single points with a core hole in VASP, in PBEsol, then r²SCAN, then HSE06, 19 runs (237 to 238 atoms): 1,981 to 6,707 s each on 32 vCPUs (AMD EPYC, Intel Xeon).", "single points with a core hole and no empty bands in VASP, from PBEsol's ground state, in PBEsol, then r²SCAN, 2 runs (237 atoms): 1,049 to 1,112 s each on 32 vCPUs (AMD EPYC)."]}